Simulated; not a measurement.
{"formula": "Yb(OH)2Cl", "space_group": "P2_1/m", "property": "orbital make-up of the electronic states", "method": {"name": "r²SCAN+rVV10, with Löwdin's projections of the states", "program": "our DFT code", "known_error": "In our tests on 61 crystals, our DFT code and VASP agreed within 0.05 eV on a centre and 1 point on a share nine times in ten, but another choice of orbitals often changes a share by 10 to 60% of itself, and typically moves a centre by 0.1 eV, or by 0.3 for an early metal's d and 0.7 for a metal's p."}, "notes": ["Our DFT code projects the states on free atoms' orbitals, made orthogonal by Löwdin's method, and our own script averages over energy, so counts and shares are approximate.", "A shell's centre is the mean energy of the middle 80% of its filled states, over all its element's atoms, and its marks are the means around their 10% and 90% points. Its count includes its share of the bonds, so a formally empty shell has one too.", "What a shell has below the lowest energy that is counted, as in the 2s bands of N, O and F, is left out, so its count can be short.", "Energies are from the valence-band top, and states are counted down to −12 eV. A shell may have gaps between its marks, so its centre is a mean and needn't be a level. Weight in a distant band can pull a mark far out, and the centre too.", "The shares of the highest filled and the lowest empty state are means over any states that are degenerate with them. Those within 0.3 eV can differ, since a flatter band nearby can outweigh that state.", "The rest of the states lies in shells that aren't named, such as most elements' outer s, or in no orbital, as between the atoms. Most metals' empty p shells aren't projected on, so their neighbours' counts and shares take in part of that weight.", "The d shell of Yb is wide enough to take in part of the neighbours' states, so its weight in the filled states can be too high.", "These states are calculated without spin–orbit coupling, which would split Yb 4f.", "The remaining notes are on the crystal's structure and ground state.", "r²SCAN binds trivalent Yb too weakly, by about 0.6 eV for each Yb atom beyond its usual error, and divalent YbCl₂ by 0.4, in our tests against measurement. It also puts Yb's filled 4f levels too high, which narrows the gap of a compound of divalent Yb or closes it.", "Beside the open 4f shell of trivalent Ce, Eu or Yb, the gap in r²SCAN+rVV10 usually opens at the 4f levels, and was 4 to 8 times too narrow in our tests on five oxides.", "r²SCAN+rVV10 can choose the wrong magnetic order, or give one to a crystal that really has none."], "structure": {"cell": {"a": 6.097, "b": 3.532, "c": 6.545, "beta": 105.83}, "sites": [["Yb", "2e", 0.2162, 0.25, 0.3903], ["O", "2e", 0.0492, 0.25, 0.6628], ["O", "2e", 0.6062, 0.25, 0.4104], ["H", "2e", 0.1424, 0.25, 0.8087], ["H", "2e", 0.6257, 0.25, 0.2683], ["Cl", "2e", 0.7269, 0.25, 0.925]], "relaxed_in": "r²SCAN+rVV10", "starting_structure": "a measured one from the Crystallography Open Database"}, "values": {"filled_shells": {"Yb 5d": {"electrons_per_atom": 1.2, "centre_eV": -3.1, "lower_mark_eV": -6.0, "upper_mark_eV": -1.1}, "Yb 4f": {"electrons_per_atom": 13.0, "centre_eV": -1.5, "lower_mark_eV": -2.5, "upper_mark_eV": -0.5}, "O 2p": {"electrons_per_atom": 5.0, "centre_eV": -3.05, "lower_mark_eV": -6.0, "upper_mark_eV": -0.9}, "H 1s": {"electrons_per_atom": 0.3, "centre_eV": -5.7, "lower_mark_eV": -6.4, "upper_mark_eV": -3.6}, "Cl 3p": {"electrons_per_atom": 5.5, "centre_eV": -1.43, "lower_mark_eV": -2.9, "upper_mark_eV": -0.4}}, "shares_within_0.3_eV_of_the_valence_band_top_percent": {"Cl 3p": 49, "Yb 4f": 25, "O 2p": 24, "Yb 5d": 1, "the rest": 1}, "shares_within_0.3_eV_of_the_conduction_band_bottom_percent": {"Yb 4f": 92, "O 2p": 6, "Cl 3p": 1, "Yb 5d": 1, "the rest": 1}, "shares_of_the_highest_filled_state_percent": {"Cl 3p": 68, "O 2p": 26, "Yb 4f": 4, "the rest": 1}, "shares_of_the_lowest_empty_state_percent": {"Yb 4f": 94, "O 2p": 4, "Yb 5d": 1}}, "ground_state": {"method": "r²SCAN+rVV10", "program": "our DFT code", "energy_above_hull_meV_per_atom": 0, "magnetic_order": "antiferromagnetic"}, "run_times": {"this_property": ["Our DFT code, r²SCAN+rVV10 single point with density of states (12 atoms, 200 k-points, 1,440-point k-mesh for the density of states, spin-polarised): 78 s on 16 vCPUs (AMD EPYC)."]}}